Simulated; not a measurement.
{"formula": "SrGeO3", "space_group": "P-1", "property": "point defect", "of": {"defect": "interstitial Sr"}, "method": {"name": "HSE06 supercell at one k-point, with the atoms held where r²SCAN left them after a search in PBEsol, and corrected for its size", "program": "VASP 6.6.1, with our DFT code for the band gap and the permittivities, and pydefect 0.10.1 for the correction"}, "notes": ["Charges from +2 to 0 were calculated, in a supercell of 120 atoms whose images lie 11.7 Å apart. There, at one mean-value k-point, away from Γ, VASP relaxed six defect structures with PBEsol, and then, with r²SCAN, the best at each charge that the defect held. A relaxation stops, often at its first step in the second functional, once it is predicted to gain under 4 meV more in the first or 8 meV in the second, and that gain is counted. One that runs out of steps may have up to 50 meV left. The size correction (after Kumagai and Oba) uses a static permittivity of 8.2 to 10.4 by axis.", "Only its likeliest places were calculated, so a lower one may have been missed. Only the nearest neighbours are listed, so longer bonds may be left out.", "The remaining notes are on the crystal's structure and ground state.", "The gap in r²SCAN is typically 20 to 30% too narrow, by our tests."], "caution": "Some of these results are doubtful; see the notes after them.", "structure": {"cell": {"a": 8.664, "b": 9.956, "c": 11.178, "alpha": 73.93, "beta": 89.95, "gamma": 77.87}, "sites": [["Sr", "2i", 0.0681, 0.1484, 0.1562], ["Sr", "2i", 0.1011, 0.1488, 0.5155], ["Sr", "2i", 0.2483, 0.4979, 0.0105], ["Sr", "2i", 0.2486, 0.5023, 0.5087], ["Sr", "2i", 0.4153, 0.8501, 0.3371], ["Sr", "2i", 0.4237, 0.8425, 0.9858], ["Ge", "2i", 0.0032, 0.4952, 0.7507], ["Ge", "2i", 0.1056, 0.7909, 0.2165], ["Ge", "2i", 0.2406, 0.2034, 0.861], ["Ge", "2i", 0.2546, 0.7949, 0.7108], ["Ge", "2i", 0.4, 0.2037, 0.359], ["Ge", "2i", 0.4972, 0.5068, 0.7487], ["O", "2i", 0.0037, 0.5866, 0.86], ["O", "2i", 0.0426, 0.4141, 0.4035], ["O", "2i", 0.0774, 0.8963, 0.635], ["O", "2i", 0.0903, 0.1094, 0.8434], ["O", "2i", 0.1234, 0.6265, 0.178], ["O", "2i", 0.1308, 0.7631, 0.3757], ["O", "2i", 0.1849, 0.3684, 0.7403], ["O", "2i", 0.2308, 0.8965, 0.1409], ["O", "2i", 0.2436, 0.76, 0.8708], ["O", "2i", 0.2507, 0.2393, 0.0035], ["O", "2i", 0.2732, 0.1024, 0.3294], ["O", "2i", 0.3148, 0.6288, 0.6745], ["O", "2i", 0.3675, 0.2398, 0.5009], ["O", "2i", 0.3836, 0.3672, 0.2382], ["O", "2i", 0.4015, 0.8937, 0.6467], ["O", "2i", 0.42, 0.0971, 0.8444], ["O", "2i", 0.4539, 0.5865, 0.3588], ["O", "2i", 0.4949, 0.4154, 0.903]], "relaxed_in": "r²SCAN", "starting_structure": "a measured one from the Crystallography Open Database"}, "values": {"host_band_gap_eV": 5.25, "stable_charges": [2, 1, 0], "further_charges_may_be_stable": true, "transition_levels": [{"charges": "+2/+1", "above_valence_band_eV": 4.59, "below_conduction_band_eV": 0.66}, {"charges": "+1/0", "above_valence_band_eV": null, "below_conduction_band_eV": null}]}, "ground_state": {"method": "r²SCAN", "program": "our DFT code", "energy_above_hull_meV_per_atom": 0, "magnetic_order": "none"}, "notes_on_the_results": {"notes": ["VASP then ran HSE06 on two of the defect's structures and on the perfect cell, with the atoms held. Those are the states that were stable in r²SCAN or might become so, and the hybrid hasn't tested any other charge. The valence-band top is the perfect cell's highest level, moved by r²SCAN's step from its k-point to the true top, and the gap of 5.2 eV is HSE06's by our DFT code.", "As the Fermi level rises through the gap, the defect's charge goes from +2 to +1, then 0. (+2/+1) lies 4.59 eV above the valence-band top and 0.66 eV below the conduction-band bottom. (+1/0) isn't settled: at a charge of 0, a further electron may well be held like the one before it, but this method can't show by how much. It isn't known whether the defect can turn negative.", "Counting from the valence-band top, the study from r²SCAN's energies, in the same gap, has (+2/+1) at 3.82 eV; (+1/0) not settled. That study's energy at a charge of +1 isn't plain r²SCAN's, whose self-interaction tends to spread a carrier. The trapped electron's energy is taken from its orbital, as calculated in the same structure without that carrier. Not all of that study's levels are settled.", "At a charge of +2, it has 6 O at 2.33 to 2.71 Å, and one Sr atom has moved 0.9 Å away from it. At a charge of +1, with one unpaired electron and 84% of the atoms' spin on one Ge and two O, it has 6 O at 2.36 to 2.85 Å, and one Sr atom has moved 0.9 Å away from it.", "With self-interaction taken out, the study in r²SCAN traps an electron 1.43 eV from the conduction-band bottom, at a charge of +1. Methods can differ by half an eV or more on such a carrier, even on one structure.", "HSE06 often makes so wide a gap too narrow, by a few tenths of an eV or, in the widest, by over 2 eV, so levels may lie further from one edge or both than is given, and one just inside the true gap may be missed."], "on_the_method": {"known_error": "This sort of defect wasn't checked systematically, but donors' levels deeper than 0.1 eV were 0.3 eV from measured ones on average, and anion vacancies' 0.5 eV."}}, "run_times": {"this_property": ["Our DFT code, r²SCAN single point (60 atoms, 12 k-points): 23 s on 4 vCPUs (Intel Xeon 6975P-C).", "Our DFT code, HSE06 single point with band energies (60 atoms, 8 k-points, bands at 1 k-point): 7.6 min on 32 vCPUs (Intel Xeon).", "Our DFT code, r²SCAN single point with band energies (60 atoms, 24 k-points, bands at 4 k-points): 90 s on 4 vCPUs (Intel Xeon 6975P-C).", "Our DFT code, r²SCAN DFPT Γ-point phonons, permittivity and Born charges with their ground state (60 atoms, 12 k-points, further k-points of its own for the field's response): 6.8 min on 16 vCPUs (AMD EPYC).", "pydefect, finite-size charge corrections, 12 runs: 2 to 4 s each on 4 vCPUs, summing to 30 s.", "Its runs, timed or not, include those on the perfect crystal, and the semilocal search for the defect's structures."]}}